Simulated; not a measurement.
{"material": "ZrO2 with Y on 3.12% of the cation sites and H on 1.56% of the anion sites, stress-free", "series": ["ZrO2 with 1 Y on cation sites and 1 X on anion sites, in a cell of 32 formula units, stress-free: the element X changes", "Fluorite oxides with 1 Y on cation sites and 1 H on anion sites, in a cell of 32 formula units, stress-free: the host changes", "ZrO2 with 1 X on cation sites and 1 H on anion sites, in a cell of 32 formula units, stress-free: the element X changes", "ZrO2 with n Y on cation sites and n H on anion sites, in a cell of 32 formula units, stress-free: the number n changes"], "method": "Plane-wave PAW DFT in our DFT code, with static nuclei, in a neutral periodic cell of 32 formula units, Zr31YO63H. Structures were searched with the learned potential PET-MAD, which also proposed the steps, and relaxed on r²SCAN+rVV10's forces at the k-point (¼, ¼, ¼). Values in r²SCAN, PBEsol and LDA are each relaxed again in that functional, on its own lattice, and HSE06's are single points on the r²SCAN+rVV10 structures. Energies, gaps and charges are taken on four k-points that include Γ, after a search for lower electronic states, which also tries spin in the main method, and in the others if the gap is narrow. A gap is between the last filled and the first empty level there, a defect's included. The smooth cutoff is centred at 570 eV, or 510 eV in HSE06. The cell's edges are free and its angles held, but for the monoclinic phase's own. The polar phase's long axis is a, its polar and spacer layers alternate along b, and its polar axis is c. Space groups are those of the pure oxides. Each phase was tested for a plateau by relaxing its atoms further, towards 0.001 eV/Å, and then its cell if they moved, and any fall of over 0.5 meV per formula unit was kept. The cations are in one fixed quasi-random arrangement. Coordinations are Hoppe's effective ones, with their weighted bond lengths. PET-MAD tried each compensating vacancy or guest anion on each site in turn, separately in each stress-free phase. The search for the tetragonal phase leans against forms in which Hf and Zr lose their eighth bond, and of two searches for a sevenfold phase, one that keeps it whole is preferred to one that half collapses. Two cells' levels are lined up by the mean electrostatic potential at their O atoms. There is no vibrational, surface or interface energy.", "known_errors": ["The checks against measurements give mean differences, for r²SCAN+rVV10 unless another method is named. Our marks were set beforehand. A value's is in brackets, and changes between compositions or stresses have to be within 50% of their size, with 80% going the right way.", "The polar phase's lattice constants, against measured ones of HfO2 with Ce, Y or Zr and of ZrO2: 0.6% off on 16 values (mark 1%). This met our marks.", "The HSE06 gap, against a film of Hf0.5Zr0.5O2: 6% too high on 1 value (mark 10%). This met our marks.", "The tetragonal phase's energy over the monoclinic's at 0 K, against the heats of that change in hot HfO2 and ZrO2: 28% too high on 2 values (mark 30%); the change is 98% off. This missed our marks.", "Whether the dopants with which one lab found a high remanent polarisation (Y, La, Sr, Ba, Nd, Sm and Er) favour polar over monoclinic HfO2, at 6.25%, more than those with a low one (Al, Ga, In, Mg, Co and Ni): 42 of 42 pairs go the right way. This met our marks. The order within either group wasn't tested.", "Which way HfO2's phases move with more Y, Sr, Ba, Mg or Ce, against experiment: 5 of 6 go the right way. This met our marks. The wrong one is Mg's.", "Other dopants weren't checked, nor the effects of vacancies or strain.", "VASP's r²SCAN+rVV10 differs by 6% on 23 energies (of 36 meV per formula unit on average).", "In undoped crystals, on 33 energies (of 47 meV per formula unit on average), the differences from the RPA are 6% for r²SCAN+rVV10, 33% for r²SCAN, 13% for PBEsol, 35% for LDA and 50% for HSE06.", "A doped cell's stress-free phases are searched twice, the second time harder. So a lower form may remain.", "Another quasi-random arrangement of the dopants changed 84 energies between phases by 24% on average, and 28 meV per formula unit at most."], "energy_over_the_polar_phase_meV_per_formula_unit": {"monoclinic (P2₁/c)": {"r²SCAN+rVV10": -31.0, "r²SCAN": -47.3, "PBEsol": -49.4, "LDA": -36.3, "HSE06": -60.1, "methods_agree_on_the_sign": "yes"}, "antipolar orthorhombic (Pbca)": {"r²SCAN+rVV10": -11.7, "r²SCAN": -7.8, "PBEsol": -9.1, "LDA": -11.1, "HSE06": -5.2, "methods_agree_on_the_sign": "yes"}, "tetragonal (P4₂/nmc)": {"r²SCAN+rVV10": 24.5, "r²SCAN": 28.5, "PBEsol": 23.4, "LDA": 7.0, "HSE06": 29.8, "methods_agree_on_the_sign": "yes"}}, "lowest_of_these": {"r²SCAN+rVV10": "monoclinic", "r²SCAN": "monoclinic", "PBEsol": "monoclinic", "LDA": "monoclinic", "HSE06": "monoclinic"}, "changes": {"from": "ZrO2, stress-free", "the monoclinic (P2₁/c) phase's energy over the polar phase's, in meV per formula unit": {"r²SCAN+rVV10": 3.2, "r²SCAN": 3.1, "PBEsol": 3.3, "LDA": 3.2, "HSE06": 2.6, "methods_agree_on_the_sign": "yes"}, "the antipolar orthorhombic (Pbca) phase's energy over the polar phase's, in meV per formula unit": {"r²SCAN+rVV10": 2.1, "r²SCAN": 2.2, "PBEsol": 2.1, "LDA": 2.1, "HSE06": 2.2, "methods_agree_on_the_sign": "yes"}, "the tetragonal (P4₂/nmc) phase's energy over the polar phase's, in meV per formula unit": {"r²SCAN+rVV10": -2.3, "r²SCAN": -1.9, "PBEsol": -2.6, "LDA": -3.1, "HSE06": -1.9, "methods_agree_on_the_sign": "too close to tell"}, "the polar phase's gap, in eV": {"r²SCAN+rVV10": -0.03, "r²SCAN": -0.02, "PBEsol": -0.02, "LDA": -0.04, "HSE06": -0.04, "methods_agree_on_the_sign": "too close to tell"}, "the polar phase's last filled and first empty levels, in eV": {"HSE06": [-0.01, -0.05]}}, "phases": {"polar orthorhombic (Pca2₁)": {"search": "PET-MAD relaxed 91 starts, of which 91 kept this phase, and r²SCAN+rVV10 refined 10.", "r²SCAN+rVV10": {"a_b_c_A": [5.274, 5.068, 5.093], "volume_per_cation_site_A3": 34.03, "by_element": {"Y": {"coordination": 6.9, "bond_A": 2.253, "bader_charge_e": 2.23}, "Zr": {"coordination": 6.7, "bond_A": 2.146, "bader_charge_e": 2.69}, "O": {"coordination": 3.4, "bond_A": 2.146, "bader_charge_e": -1.35}, "H": {"coordination": 3.0, "bond_A": 2.156, "bader_charge_e": -0.65}}, "mean_anion_shifts_from_fluorite_A": {"tetragonal_along_a": 0.355, "polar_along_c": 0.283, "antipolar_along_c": 0.277}, "rms_shift_from_the_pure_phase_A": 0.05}, "r²SCAN": {"a_b_c_A": [5.289, 5.079, 5.107]}, "PBEsol": {"a_b_c_A": [5.259, 5.057, 5.081]}, "LDA": {"a_b_c_A": [5.216, 5.023, 5.041]}, "gap_eV": {"r²SCAN+rVV10": 4.37, "r²SCAN": 4.38, "PBEsol": 3.85, "LDA": 3.86, "HSE06": 5.48}, "lowest_sites_found": [{"what": "H", "bonded_sites": ["Y", "Zr", "Zr"], "nearest_dopant_A": 2.0}]}, "monoclinic (P2₁/c)": {"search": "PET-MAD relaxed 91 starts, of which 91 kept this phase, and r²SCAN+rVV10 refined 10.", "r²SCAN+rVV10": {"a_b_c_A": [5.308, 5.143, 5.228], "angles_deg": [90.0, 90.0, 99.2], "volume_per_cation_site_A3": 35.22, "by_element": {"Y": {"coordination": 6.9, "bond_A": 2.244, "bader_charge_e": 2.22}, "Zr": {"coordination": 6.7, "bond_A": 2.141, "bader_charge_e": 2.68}, "O": {"coordination": 3.4, "bond_A": 2.144, "bader_charge_e": -1.34}, "H": {"coordination": 2.9, "bond_A": 2.14, "bader_charge_e": -0.64}}}, "r²SCAN": {"a_b_c_A": [5.343, 5.165, 5.223], "angles_deg": [90.0, 90.0, 99.4]}, "PBEsol": {"a_b_c_A": [5.305, 5.139, 5.21], "angles_deg": [90.0, 90.0, 99.6]}, "LDA": {"a_b_c_A": [5.251, 5.096, 5.181], "angles_deg": [90.0, 90.0, 99.5]}, "gap_eV": {"r²SCAN+rVV10": 4.19, "r²SCAN": 4.21, "PBEsol": 3.64, "LDA": 3.65, "HSE06": 5.26}, "last_filled_and_first_empty_levels'_shifts_from_the_polar_phase_eV": {"HSE06": [0.0, -0.22]}, "lowest_sites_found": [{"what": "H", "bonded_sites": ["Y", "Zr", "Zr"], "nearest_dopant_A": 2.0}]}, "antipolar orthorhombic (Pbca)": {"search": "PET-MAD relaxed 91 starts, of which 91 kept this phase, and r²SCAN+rVV10 refined 10.", "r²SCAN+rVV10": {"a_b_c_A": [5.263, 5.039, 5.094], "volume_per_cation_site_A3": 33.78, "by_element": {"Y": {"coordination": 6.9, "bond_A": 2.253, "bader_charge_e": 2.22}, "Zr": {"coordination": 6.8, "bond_A": 2.149, "bader_charge_e": 2.69}, "O": {"coordination": 3.4, "bond_A": 2.149, "bader_charge_e": -1.35}, "H": {"coordination": 3.0, "bond_A": 2.168, "bader_charge_e": -0.66}}}, "r²SCAN": {"a_b_c_A": [5.273, 5.052, 5.108]}, "PBEsol": {"a_b_c_A": [5.251, 5.029, 5.081]}, "LDA": {"a_b_c_A": [5.214, 4.993, 5.041]}, "gap_eV": {"r²SCAN+rVV10": 4.3, "r²SCAN": 4.29, "PBEsol": 3.76, "LDA": 3.78, "HSE06": 5.4}, "last_filled_and_first_empty_levels'_shifts_from_the_polar_phase_eV": {"HSE06": [-0.1, -0.18]}, "lowest_sites_found": [{"what": "H", "bonded_sites": ["Y", "Zr", "Zr"], "nearest_dopant_A": 2.0}]}, "tetragonal (P4₂/nmc)": {"search": "PET-MAD relaxed 91 starts, of which 91 kept this phase, and r²SCAN+rVV10 refined 7.", "r²SCAN+rVV10": {"a_b_c_A": [5.202, 5.088, 5.088], "volume_per_cation_site_A3": 33.67, "by_element": {"Y": {"coordination": 7.6, "bond_A": 2.272, "bader_charge_e": 2.23}, "Zr": {"coordination": 6.7, "bond_A": 2.155, "bader_charge_e": 2.69}, "O": {"coordination": 3.4, "bond_A": 2.158, "bader_charge_e": -1.35}, "H": {"coordination": 2.9, "bond_A": 2.182, "bader_charge_e": -0.65}}, "rms_shift_from_the_pure_phase_A": 0.05, "share_of_Hf_and_Zr_with_eight_bonds_of_those_that_vacancies_allow": 1}, "r²SCAN": {"a_b_c_A": [5.228, 5.099, 5.099]}, "PBEsol": {"a_b_c_A": [5.179, 5.075, 5.075]}, "LDA": {"a_b_c_A": [5.112, 5.037, 5.037]}, "gap_eV": {"r²SCAN+rVV10": 4.49, "r²SCAN": 4.51, "PBEsol": 3.85, "LDA": 3.76, "HSE06": 5.49}, "last_filled_and_first_empty_levels'_shifts_from_the_polar_phase_eV": {"HSE06": [0.03, 0.05]}, "lowest_sites_found": [{"what": "H", "bonded_sites": ["Y", "Zr", "Zr", "Zr"], "nearest_dopant_A": 2.1}]}, "non-polar orthorhombic (Pbcn)": {"search": "PET-MAD relaxed 91 starts, of which 90 kept this phase, and r²SCAN+rVV10 refined 13.", "not_found": "In r²SCAN+rVV10 it relaxed to a structure nearer to the tetragonal phase. It ended 0.05 Å rms from the pure tetragonal phase, with 0 atoms over 0.7 Å from its sites, and 2% of the way to the polar phase. That end lies at +24.5 meV per formula unit from the polar phase."}}, "r²SCAN+rVV10_structure_of_the_polar_phase": {"cell_A": [[10.548, 0.0, 0.0], [0.0, 10.135, 0.0], [0.0, 0.0, 10.186]], "fractional_positions": {"Y": "0.0125 0.0078 0.0034", "Zr": "0.0158 0.0089 0.4997; 0.9852 0.2429 0.2505; 0.9856 0.2409 0.7504; 0.0154 0.5088 0.0012; 0.0166 0.5073 0.4987; 0.9858 0.7413 0.2519; 0.9863 0.7366 0.7432; 0.2351 0.0092 0.2514; 0.2338 0.0087 0.7504; 0.2645 0.2405 0.9990; 0.2654 0.2412 0.5002; 0.2358 0.5091 0.2496; 0.2346 0.5075 0.7511; 0.2665 0.7424 0.0000; 0.2670 0.7425 0.5005; 0.5159 0.0090 0.0000; 0.5162 0.0094 0.4993; 0.4843 0.2424 0.2496; 0.4845 0.2408 0.7497; 0.5134 0.5071 0.0001; 0.5153 0.5086 0.5002; 0.4847 0.7428 0.2503; 0.4845 0.7421 0.7496; 0.7360 0.0114 0.2481; 0.7353 0.0095 0.7484; 0.7650 0.2429 0.0000; 0.7658 0.2419 0.5002; 0.7348 0.5085 0.2512; 0.7342 0.5077 0.7501; 0.7598 0.7381 0.0013; 0.7645 0.7422 0.5007", "O": "0.1360 0.1469 0.1289; 0.1163 0.1448 0.3766; 0.1338 0.1430 0.6244; 0.1216 0.1507 0.8724; 0.0664 0.4124 0.1814; 0.1841 0.4097 0.4301; 0.0667 0.4101 0.6798; 0.1846 0.4126 0.9327; 0.1352 0.6454 0.1257; 0.1170 0.6441 0.3763; 0.1345 0.6440 0.6253; 0.1122 0.6443 0.8756; 0.0717 0.9072 0.1928; 0.1860 0.9120 0.4362; 0.0639 0.9103 0.6838; 0.1848 0.9036 0.9248; 0.3849 0.1064 0.1251; 0.3670 0.1071 0.3759; 0.3847 0.1064 0.6253; 0.3670 0.1044 0.8757; 0.3175 0.3416 0.1803; 0.4337 0.3408 0.4307; 0.3161 0.3401 0.6810; 0.4333 0.3400 0.9294; 0.3855 0.6066 0.1263; 0.3665 0.6069 0.3757; 0.3843 0.6058 0.6259; 0.3646 0.6069 0.8757; 0.3197 0.8421 0.1793; 0.4343 0.8414 0.4294; 0.3177 0.8403 0.6801; 0.4374 0.8398 0.9306; 0.6328 0.1455 0.1250; 0.6168 0.1445 0.3748; 0.6342 0.1444 0.6248; 0.6149 0.1428 0.8752; 0.5667 0.4105 0.1802; 0.6835 0.4101 0.4304; 0.5664 0.4096 0.6805; 0.6833 0.4113 0.9303; 0.6345 0.6444 0.1265; 0.6156 0.6449 0.3766; 0.6347 0.6436 0.6267; 0.6135 0.6428 0.8764; 0.5708 0.9087 0.1785; 0.6848 0.9098 0.4284; 0.5677 0.9093 0.6787; 0.6905 0.9097 0.9294; 0.8784 0.1151 0.1305; 0.8669 0.1062 0.3770; 0.8843 0.1062 0.6252; 0.8621 0.1108 0.8726; 0.8178 0.3460 0.1789; 0.9332 0.3410 0.4299; 0.8165 0.3410 0.6795; 0.9332 0.3431 0.9291; 0.8840 0.6096 0.1243; 0.8654 0.6074 0.3752; 0.8842 0.6042 0.6237; 0.8644 0.6131 0.8744; 0.8250 0.8483 0.1677; 0.9334 0.8393 0.4323; 0.8178 0.8392 0.6827", "H": "0.9304 0.8294 0.9193"}}, "run_times": ["one phase's search with PET-MAD, and its r²SCAN+rVV10 relaxations in our DFT code, 10 runs (96 atoms): 397 to 1,666 s each on 8 vCPUs (AMD EPYC, AMD EPYC 9755, Intel Xeon).", "tighter r²SCAN+rVV10 relaxations of the phases in our DFT code, 4 runs (96 atoms): 56 to 80 s each on 8 vCPUs (AMD EPYC 9755, Intel Xeon 6975P-C).", "r²SCAN+rVV10 single points in our DFT code, with a search for lower electronic states and Bader charges (96 atoms): 1,537 s on 8 vCPUs (AMD EPYC 9755).", "the phases, bands and saddle relaxed again in r²SCAN, in our DFT code, with steps from PET-MAD (96 atoms): 1,523 s on 8 vCPUs (AMD EPYC 9755).", "tighter r²SCAN relaxations of the phases in our DFT code (96 atoms): 246 s on 8 vCPUs (AMD EPYC 9755).", "r²SCAN single points in our DFT code, with a search for lower electronic states (96 atoms): 820 s on 8 vCPUs (AMD EPYC 9755).", "the phases, bands and saddle relaxed again in PBEsol, in our DFT code, with steps from PET-MAD (96 atoms): 896 s on 8 vCPUs (AMD EPYC 9755).", "tighter PBEsol relaxations of the phases in our DFT code (96 atoms): 154 s on 8 vCPUs (AMD EPYC 9755).", "PBEsol single points in our DFT code, with a search for lower electronic states (96 atoms): 205 s on 8 vCPUs (AMD EPYC 9755).", "the phases, bands and saddle relaxed again in LDA, in our DFT code, with steps from PET-MAD (96 atoms): 1,053 s on 8 vCPUs (AMD EPYC 9755).", "tighter LDA relaxations of the phases in our DFT code (96 atoms): 129 s on 8 vCPUs (AMD EPYC 9755).", "LDA single points in our DFT code, with a search for lower electronic states (96 atoms): 149 s on 8 vCPUs (AMD EPYC 9755).", "HSE06 single points in our DFT code, with a search for lower electronic states (96 atoms): 54 s on one H100."]}